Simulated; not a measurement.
{"material": "VSn₂ on GaN(0001)", "family": "contacts to nitride semiconductors", "design": {"semiconductor": "GaN", "face": "(0001)", "contact": "VSn2"}, "name": "VSn₂ on GaN(0001)", "semiconductor": "GaN", "semiconductor_face": "(0001)", "contact": "VSn2", "contact_structure": "relaxed from COD 1528218", "contact_space_group": "Fddd", "spin": "none, so any magnetic order is left out", "terminating_element": null, "segregated_element": null, "method": "Periodic cells of alternating semiconductor and contact, each with two interfaces and its own orientation of the contact, which takes the strain. The learned potential PET-MAD chose each cell's endings and arrangement. Our DFT code then relaxed all but the semiconductor's middle in r²SCAN (PAW, 480 eV). A barrier joins r²SCAN's Fermi level to the bulk's HSE06 band edges through the electrostatic potential in that middle, with spin–orbit coupling in the valence edge. It is the named face's, and the interface energy is the mean of that face's and the opposite one's. The interface energy is against the bulk semiconductor and the strained contact, whose strain energy is the learned potential's, at the chemical potentials given, and against the pure element for any added atoms. A relaxation has settled once its forces are under 0.12 eV/Å and the next step promises under 0.03 eV, or once they are under 0.35 eV/Å and two steps have gained under 0.03 eV.", "check_against_measurements": {"summary": "This method failed its comparison with measurements on such contacts. Against published electron barriers of 13 contacts on GaN and AlN, it was 1.16 eV off (root mean square), though studies of n-type and p-type layers differ by more than that among themselves. Within one study, the difference between two contacts was 1.00 eV off, which is worse than the 0.42 eV of predicting none. AlGaN₂, BN, most compounds and interface energies are unchecked. That comparison came before the search was made to favour stoichiometric faces, and a rerun of most of its cases was still worse than predicting none. The calculated gaps of GaN and AlN are 3.15 and 5.61 eV, against a measured 3.43 (Liu et al., MRS Proceedings) and 6.02 (Physical Review B 82, 075208, 2010). So these values are this method's, and aren't known to be a real contact's.", "properties": {}}, "notes": ["with one cell, the barrier is that of the arrangement found, and another search could give a different one", "on this polar face the barrier is rough, as the potential's slope in the semiconductor's middle is followed in a straight line to the face", "every interface is clean and at 0 K; the search lets the outer 3 to 4 Å of each crystal mix, which for a reactive metal can take up most or all of the contact, as that may be only 11 Å thick", "the search is short and can miss the lowest arrangement, and the barriers have no image lowering or band bending", "the k-mesh is shifted to leave out the zone's centre, so states at a band's very edge aren't sampled; a negative barrier means that the Fermi level lies in the band, and its size is rough", "VASP supplied the band edges' small steps from the k-mesh to the true extrema, and the spin–orbit shift", "the search could add or remove outer atoms, so the element that meets the contact needn't be the one that usually ends this face"], "caution": "Some of these results are doubtful; see the notes after them.", "electron_barrier_eV": 0.65, "hole_barrier_eV": 2.5, "hse06_band_gap_eV": 3.15, "interface_energy_J_per_m2": 0.68, "values_are": "means over the cells", "cells_without_a_result": 0, "barrier_standard_error_eV": 0.27, "barrier_standard_error_is": "from the 0.27 eV by which such a contact's cells usually scatter", "chemical_potentials_against_the_elements_eV": {"Ga": -0.65, "N": -0.65, "V": -0.15, "Sn": -0.08}, "cells": [{"contact_face": "(001)", "contact_strains_percent": [1.6, 0.3], "area_angstrom2": 26.4, "formula": "Ga24N27Sn15V9", "electron_barrier_eV": 0.65, "hole_barrier_eV": 2.5, "interface_energy_J_per_m2": 0.68, "rough_electron_barrier_at_the_opposite_face_eV": 2.14, "k_mesh": [6, 6, 1], "largest_force_eV_per_angstrom": 0.105, "relaxation_settled": true, "thickest_mixed_layer_angstrom": 0.0, "contact_atoms": 24, "contact_atoms_over_3.6_angstrom_from_the_semiconductors": 15, "structure_from_the_learned_potential": {"lattice_angstrom": [[0.0, 5.523, 0.0], [-4.783, -2.761, 0.0], [2.004, 3.939, 39.994]], "species": ["Sn", "V", "V", "Sn", "Sn", "Sn", "N", "N", "N", "Ga", "Ga", "Ga", "N", "N", "N", "Ga", "Ga", "Ga", "N", "N", "N", "Ga", "Ga", "Ga", "N", "N", "N", "Ga", "Ga", "Ga", "N", "N", "N", "Ga", "Ga", "Ga", "N", "N", "N", "Ga", "Ga", "Ga", "N", "N", "N", "Ga", "Ga", "Ga", "N", "N", "Ga", "Ga", "Ga", "N", "N", "N", "V", "N", "V", "V", "Sn", "Sn", "Sn", "Sn", "V", "V", "Sn", "Sn", "Sn", "Sn", "V", "V", "Sn", "Sn", "Sn"], "cartesian_positions_angstrom": [[-0.791, 1.381, -15.882], [-3.239, 2.703, -14.983], [-0.727, 4.154, -14.941], [-3.162, -0.036, -14.384], [-1.524, 2.638, -12.779], [-0.071, 0.118, -12.757], [-1.596, 2.768, -10.668], [-4.775, 2.755, -10.657], [-3.187, -0.002, -10.696], [-3.185, 1.777, -10.059], [-1.648, -0.892, -10.059], [-4.726, -0.886, -10.046], [-1.587, 4.6, -8.097], [-3.185, 1.846, -8.097], [-0.005, 1.838, -8.091], [-3.186, 0.001, -7.467], [0.003, -0.001, -7.465], [-1.594, 2.764, -7.464], [-3.188, -0.001, -5.509], [0.002, -0.001, -5.508], [-1.594, 2.762, -5.507], [0.001, 1.841, -4.874], [-1.592, -0.919, -4.873], [-3.186, 1.84, -4.873], [0.0, 1.841, -2.917], [-1.594, -0.92, -2.917], [-3.188, 1.841, -2.917], [-3.188, 0.0, -2.277], [0.0, 0.0, -2.277], [-1.594, 2.761, -2.277], [-3.188, 0.0, -0.32], [0.0, 0.0, -0.32], [-1.594, 2.761, -0.32], [0.0, 1.841, 0.32], [-1.594, -0.92, 0.32], [-3.188, 1.841, 0.32], [0.0, 1.841, 2.277], [-1.594, -0.92, 2.277], [-3.188, 1.841, 2.277], [-3.188, 0.0, 2.917], [0.0, 0.0, 2.917], [-1.594, 2.761, 2.917], [-3.195, -0.005, 4.869], [-0.003, 0.008, 4.887], [-1.588, 2.753, 4.888], [0.013, 1.847, 5.532], [-1.605, -0.92, 5.49], [-3.193, 1.83, 5.49], [-1.616, -0.926, 7.437], [-3.204, 1.824, 7.436], [-1.625, 2.758, 8.043], [-4.8, 2.734, 8.045], [-3.143, 0.026, 8.188], [-4.754, -0.905, 7.541], [-1.871, 2.73, 9.955], [-4.945, 2.521, 9.956], [-1.181, 1.156, 10.915], [-2.683, 0.29, 10.097], [-1.318, 4.109, 11.017], [-3.471, 2.314, 11.023], [-3.732, -0.323, 11.943], [-1.955, 2.54, 13.396], [-0.361, -0.21, 13.398], [-3.565, -0.221, 15.053], [-1.182, 3.914, 15.675], [-3.555, 2.547, 15.722], [-1.172, 1.155, 16.543], [-2.743, 3.919, 18.046], [0.406, 3.936, 18.025], [-1.177, 1.14, 19.582], [-3.608, -0.197, 20.309], [-1.126, 3.889, 20.396], [-3.553, 2.551, 21.118], [-0.355, 2.513, 22.688], [-1.982, -0.23, 22.65]]}, "structure_relaxed_in_r2scan": {"lattice_angstrom": [[0.0, 5.523, 0.0], [-4.783, -2.761, 0.0], [2.07, 4.195, 40.003]], "species": ["Sn", "V", "V", "Sn", "Sn", "Sn", "N", "N", "N", "Ga", "Ga", "Ga", "N", "N", "N", "Ga", "Ga", "Ga", "N", "N", "N", "Ga", "Ga", "Ga", "N", "N", "N", "Ga", "Ga", "Ga", "N", "N", "N", "Ga", "Ga", "Ga", "N", "N", "N", "Ga", "Ga", "Ga", "N", "N", "N", "Ga", "Ga", "Ga", "N", "N", "Ga", "Ga", "Ga", "N", "N", "N", "V", "N", "V", "V", "Sn", "Sn", "Sn", "Sn", "V", "V", "Sn", "Sn", "Sn", "Sn", "V", "V", "Sn", "Sn", "Sn"], "cartesian_positions_angstrom": [[-0.796, 1.378, -15.855], [-3.18, 2.762, -14.972], [-0.806, 4.136, -14.939], [-3.191, -0.001, -14.226], [-1.503, 2.616, -12.761], [-0.082, 0.141, -12.764], [-1.6, 2.773, -10.657], [-4.772, 2.747, -10.658], [-3.192, -0.004, -10.707], [-3.189, 1.777, -10.057], [-1.648, -0.891, -10.058], [-4.732, -0.894, -10.047], [-1.591, 4.6, -8.091], [-3.188, 1.843, -8.091], [-0.003, 1.838, -8.088], [-3.187, 0.0, -7.465], [-0.0, -0.002, -7.465], [-1.596, 2.761, -7.464], [-3.19, -0.001, -5.503], [0.002, -0.002, -5.503], [-1.594, 2.764, -5.503], [-0.002, 1.84, -4.877], [-1.594, -0.919, -4.877], [-3.187, 1.84, -4.877], [0.0, 1.841, -2.917], [-1.594, -0.92, -2.917], [-3.188, 1.841, -2.917], [-3.188, 0.0, -2.277], [0.0, 0.0, -2.277], [-1.594, 2.761, -2.277], [-3.188, 0.0, -0.32], [0.0, 0.0, -0.32], [-1.594, 2.761, -0.32], [0.0, 1.841, 0.32], [-1.594, -0.92, 0.32], [-3.188, 1.841, 0.32], [0.0, 1.841, 2.277], [-1.594, -0.92, 2.277], [-3.188, 1.841, 2.277], [-3.188, 0.0, 2.917], [0.0, 0.0, 2.917], [-1.594, 2.761, 2.917], [-3.195, 0.001, 4.872], [0.002, 0.014, 4.882], [-1.594, 2.756, 4.88], [0.005, 1.855, 5.529], [-1.598, -0.918, 5.483], [-3.194, 1.836, 5.501], [-1.597, -0.928, 7.421], [-3.21, 1.832, 7.459], [-1.632, 2.77, 8.063], [-4.805, 2.762, 8.05], [-3.138, 0.011, 8.169], [-4.77, -0.89, 7.522], [-1.921, 2.786, 10.001], [-4.908, 2.781, 9.991], [-1.268, 1.296, 10.996], [-2.541, 0.035, 10.011], [-1.278, 4.286, 10.943], [-3.491, 2.768, 11.11], [-3.714, 0.015, 11.823], [-1.924, 2.806, 13.392], [-0.376, 0.022, 13.38], [-3.523, 0.026, 15.018], [-1.119, 4.182, 15.682], [-3.533, 2.787, 15.734], [-1.127, 1.416, 16.511], [-2.698, 4.174, 18.033], [0.455, 4.201, 18.043], [-1.115, 1.428, 19.604], [-3.502, 0.044, 20.297], [-1.122, 4.191, 20.405], [-3.509, 2.808, 21.161], [-0.299, 2.826, 22.695], [-1.938, 0.036, 22.697]]}}], "notes_on_the_results": {"known_limit": "This design's search didn't favour stoichiometric faces.", "notes": ["in cell 1 the two interfaces together hold much more N than the semiconductor's formula gives, as the search could add and remove atoms; a real contact with less N to draw on could have another barrier", "the chemical potentials given are in the middle of the range that the two crystals allow; the search could add or remove atoms at those, as if from a reservoir, and the interface energy includes what that gained; had the two crystals been their only source, with pure elements left over, the same cells would give about 1.3 J/m², or less if those elements reacted in turn"]}, "run_times": ["structure search with the learned potential PET-MAD (75 atoms): 441 s on 16 vCPUs (AMD EPYC).", "r²SCAN relaxation in our DFT code (75 atoms): 262 s on 16 vCPUs (AMD EPYC).", "r²SCAN single point in our DFT code (75 atoms): 429 s on 16 vCPUs (AMD EPYC)."]}